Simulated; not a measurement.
{"material": "AlN with Zn on 25% of the cation sites and V on 12.5% of the cation sites, stress-free", "wanted": "its permittivity, stiffness and piezoelectric constants", "series": ["AlN with 12 X on cation sites and 6 V on cation sites, in a cell of 48 formula units, stress-free: the element X changes", "AlN with 12 Zn on cation sites and 6 X on cation sites, in a cell of 48 formula units, stress-free: the element X changes", "AlN with 2n Zn on cation sites and n V on cation sites, in a cell of 48 formula units, stress-free: the number n changes"], "method": "Plane-wave PAW DFT in our DFT code, at 0 K, in a neutral periodic cell of 48 formula units, Al30Zn12V6N48, with a smooth cutoff centred at 570 eV (510 in HSE06). Structures were searched with the learned potential PET-MAD, and relaxed on the forces of r²SCAN+rVV10. The cations are in one fixed quasi-random arrangement. The cell's a and c are relaxed, and it keeps its hexagonal shape. Values in r²SCAN, PBEsol, LDA and HSE06 are each relaxed again in that functional, on its own lattice. Gaps are between the last filled and the first empty level on four k-points that include Γ, after a search for lower electronic states. Optical permittivities and Born charges are by perturbation theory, on k-points that our DFT code refines. The ions' harmonic response, the stiffness and the Berry phases are by finite differences on the k-point (¼, ¼, ¼), and in HSE06 on those four points.", "definitions": "Permittivities are relative and at fixed strain, stiffnesses are at fixed field, and piezoelectric constants are the proper ones. All are those of one domain, with no part from moving walls, hopping defects or a change of phase. Axis 3 is c, from a cation to the anion that it bonds along c, and the tensors are averaged about it. d33f = e33/C33 and e31f = e31 − e33·C13/C33 are a clamped film's, kt² = e33²/(e33² + ε₀·ε33·C33), and the sound speed is the longitudinal one at open circuit. The effective polar frequency is that at which one vibration with all the Born charges' strength would give the ions' part of the permittivity. The shifts are means along axis 3, for a field or a strain along it, and linearity is tested only there. Coordinations are Hoppe's effective ones.", "known_errors": ["Mean errors of r²SCAN+rVV10 against measurements at room temperature, with marks that were set beforehand: undoped wurtzites' stiffness, 5% on 15 values (mark 10%); undoped wurtzites' piezoelectric constants, 17% on 6 values (mark 20%); undoped wurtzites' static permittivity, 8% on 5 values (mark 15%); AlScN's stiffness, 5% on 14 values (mark 10%) and 8% on 6 changes with doping (mark 50%); AlScN's piezoelectric constants e, 10% on 11 values (mark 20%) and 22% on 2 changes with doping (mark 50%); AlScN's piezoelectric constants d, 13% on 7 values (mark 30%); d33 in wurtzite alloys other than AlScN, 57% on 4 values (mark 30%), which misses; their gain in d33, 37% on 6 changes with doping (mark 50%); AlN alloys' coupling, 36% on 7 values (mark 30%) and 65% on 2 changes with doping (mark 50%), which misses; AlN alloys' sound speed, 6% on 5 values (mark 7%) and 20% on 3 changes with doping (mark 50%); AlN alloys' static permittivity, 19% on 8 values (mark 20%); wurtzites' optical permittivity, 12% on 11 values (mark 10%) and 37% on 5 changes with doping (mark 50%), which misses.", "For AlN and its alloys alone, the sizes were off by these amounts: static permittivity −35 to +15% (9 values); constants e −13 to +24% (14 values); constants d −22 to +28% (9 values); coupling −4 to +94% (7 values); stiffness −16 to +14% (19 values); optical permittivity −6 to −3% (3 values).", "Most alloys' measured values are films' or resonators', and laboratories differ by up to about half, so that error may not all be the method's. Strained films, GaN's piezoelectric constants and hosts other than AlN, GaN and ZnO weren't checked against measurements.", "Against denser k-meshes, in three alloys, the semilocal permittivities, stiffnesses and e33 moved by 0.2% at most, and the shears' e by under 2%.", "In 8 polar cells VASP, along our DFT code's patterns of shifts, differed on average by 12.6% in the ions' part of ε33, 1.2% in e33 and 0.3% in C33.", "In 12 nitride alloys, the standard deviation between two or three quasi-random arrangements was 0 to 8% in e33, 1 to 12% in d33f and 0 to 5% in ε33."], "phases": {"wurtzite": {"static_permittivity_33": {"HSE06": 13.13}, "static_permittivity_11": {"HSE06": 10.66}, "optical_permittivity_33": {"HSE06": 5.69}, "optical_permittivity_11": {"HSE06": 5.26}, "e33_C_per_m2": {"HSE06": 1.27}, "e31_C_per_m2": {"HSE06": -0.39}, "e15_C_per_m2": {"HSE06": -0.16}, "d33_pm_per_V": {"HSE06": 5.9}, "d31_pm_per_V": {"HSE06": -2.3}, "d15_pm_per_V": {"HSE06": -1.8}, "d33f_pm_per_V": {"HSE06": 4.21}, "e31f_C_per_m2": {"HSE06": -0.85}, "thickness_coupling_kt2_percent": {"HSE06": 4.4}, "C33_GPa": {"HSE06": 301}, "C11_GPa": {"HSE06": 327}, "C12_GPa": {"HSE06": 131}, "C13_GPa": {"HSE06": 110}, "C44_GPa": {"HSE06": 90}, "sound_speed_along_c_km_per_s": {"HSE06": 8.77}, "gap_eV": {"r²SCAN+rVV10": 0.17, "r²SCAN": 0.17, "PBEsol": 0.12, "LDA": 0.1, "HSE06": 1.17}, "lattice_constants_A": {"r²SCAN+rVV10": [3.148, 5.047], "r²SCAN": [3.154, 5.057], "PBEsol": [3.153, 5.049], "LDA": [3.126, 5.004], "HSE06": [3.154, 5.051]}, "no_value": {"r²SCAN+rVV10": "Its gap is under 0.3 eV, so no response was calculated.", "r²SCAN": "Its gap is under 0.3 eV, so no response was calculated.", "PBEsol": "Its gap is under 0.3 eV, so no response was calculated.", "LDA": "Its gap is under 0.3 eV, so no response was calculated."}, "what_explains_them_in_r²SCAN+rVV10": {"c_over_a": 1.603, "mean_u": 0.3803, "least_and_most_buckling_of_a_column_A": [0.49, 0.73], "volume_per_cation_site_A3": 21.66, "density_g_per_cm3": 4.108, "by_element": {"Al": {"coordination": 3.9, "bond_A": 1.887, "bader_charge_e": 2.5}, "V": {"coordination": 3.9, "bond_A": 1.823, "bader_charge_e": 1.99}, "Zn": {"coordination": 3.8, "bond_A": 2.002, "bader_charge_e": 1.12}, "N": {"coordination": 3.8, "bond_A": 1.898, "bader_charge_e": -2.09}}, "largest_shear_stress_that_the_held_shape_leaves_GPa": 0.3}}}, "changes": {"from": "AlN, stress-free", "the wurtzite phase's static permittivity along c": {"HSE06": 3.98, "methods_agree_on_the_sign": "only one method"}, "the wurtzite phase's e33, in C/m²": {"HSE06": -0.26, "methods_agree_on_the_sign": "only one method"}, "the wurtzite phase's d33 with its plane clamped, in pm/V": {"HSE06": 0.19, "methods_agree_on_the_sign": "only one method"}, "the wurtzite phase's thickness coupling kt², in %": {"HSE06": -2.7, "methods_agree_on_the_sign": "only one method"}, "the wurtzite phase's C33, in GPa": {"HSE06": -80, "methods_agree_on_the_sign": "only one method"}}, "r²SCAN+rVV10_structure_of_the_wurtzite_phase": {"cell_A": [[9.445, 0.0, 0.0], [0.0, 10.906, 0.0], [0.0, 0.0, 10.093]], "fractional_positions": {"Al": "0.9971 0.0022 0.9926; 0.1640 0.2502 0.9924; 0.9943 0.9987 0.5010; 0.1688 0.2519 0.4991; 0.9956 0.1656 0.7515; 0.1611 0.4191 0.7553; 0.9999 0.6634 0.2477; 0.1711 0.9198 0.2467; 0.9987 0.4937 0.5038; 0.9908 0.6627 0.7493; 0.1627 0.9247 0.7556; 0.3368 0.1651 0.2554; 0.5015 0.4154 0.2525; 0.5002 0.2505 0.4946; 0.3314 0.4972 0.9957; 0.5063 0.7500 0.9906; 0.5010 0.9231 0.2550; 0.5031 0.9189 0.7560; 0.8305 0.2496 0.9913; 0.6627 0.1632 0.2534; 0.6658 0.0003 0.5001; 0.8294 0.2512 0.5013; 0.6690 0.1628 0.7521; 0.8314 0.4155 0.7508; 0.6686 0.5007 0.9950; 0.8266 0.9196 0.2532; 0.6695 0.4939 0.5031; 0.8316 0.7537 0.4995; 0.6704 0.6629 0.7538; 0.8317 0.9169 0.7522", "V": "0.0002 0.1644 0.2453; 0.1650 0.7513 0.4938; 0.3328 0.1676 0.7469; 0.3308 0.6689 0.2463; 0.3338 0.6676 0.7525; 0.6700 0.6659 0.2489", "Zn": "0.1603 0.4177 0.2572; 0.9978 0.4988 0.9998; 0.1584 0.7557 0.9898; 0.3372 0.9961 0.0024; 0.5072 0.2515 0.0024; 0.3407 0.0036 0.5006; 0.5084 0.4162 0.7623; 0.3357 0.4903 0.5027; 0.5041 0.7522 0.5017; 0.6673 0.0005 0.0005; 0.8411 0.4173 0.2551; 0.8373 0.7519 0.9912", "N": "0.9992 0.9998 0.1932; 0.1615 0.2343 0.1848; 0.0003 0.1642 0.4310; 0.1584 0.4123 0.4526; 0.9997 0.0024 0.6853; 0.1653 0.2489 0.6904; 0.9998 0.1692 0.9384; 0.1768 0.4099 0.9382; 0.0011 0.5088 0.1948; 0.1709 0.7497 0.2000; 0.0030 0.6692 0.4445; 0.1527 0.9065 0.4378; 0.9988 0.4988 0.6903; 0.1669 0.7551 0.6785; 0.0024 0.6641 0.9264; 0.1587 0.9265 0.9366; 0.3340 0.0008 0.2043; 0.4994 0.2506 0.2043; 0.3303 0.1770 0.4397; 0.5107 0.4149 0.4379; 0.3327 0.0027 0.7013; 0.4964 0.2395 0.6862; 0.3269 0.1722 0.9186; 0.4993 0.4269 0.9575; 0.3405 0.5140 0.1913; 0.4983 0.7498 0.1908; 0.3214 0.6718 0.4274; 0.5093 0.9178 0.4376; 0.3234 0.5149 0.7022; 0.4959 0.7445 0.6996; 0.3407 0.6627 0.9298; 0.5006 0.9067 0.9358; 0.6658 0.0000 0.2031; 0.8402 0.2347 0.1886; 0.6687 0.1667 0.4425; 0.8339 0.4139 0.4518; 0.6662 0.9977 0.6876; 0.8347 0.2476 0.6877; 0.6738 0.1701 0.9324; 0.8226 0.4107 0.9366; 0.6614 0.5124 0.1916; 0.8299 0.7492 0.2067; 0.6775 0.6584 0.4282; 0.8339 0.9170 0.4409; 0.6751 0.5048 0.6863; 0.8297 0.7510 0.6847; 0.6614 0.6618 0.9381; 0.8425 0.9225 0.9333"}}, "run_times": ["one phase's search with PET-MAD, and its r²SCAN+rVV10 relaxations in our DFT code, 2 runs (96 atoms): 89 to 139 s each on 8 vCPUs (AMD EPYC).", "r²SCAN+rVV10 relaxations and responses to fields and strains, for 1 phase, in our DFT code (96 atoms): 16 s on one H200.", "the phases relaxed again in r²SCAN, in our DFT code, with steps from PET-MAD (96 atoms): 39 s on 8 vCPUs (AMD EPYC).", "r²SCAN relaxations and responses to fields and strains, for 1 phase, in our DFT code (96 atoms): 9 s on one H200.", "the phases relaxed again in PBEsol, in our DFT code, with steps from PET-MAD (96 atoms): 37 s on 8 vCPUs (AMD EPYC).", "PBEsol relaxations and responses to fields and strains, for 1 phase, in our DFT code (96 atoms): 8 s on one H200.", "the phases relaxed again in LDA, in our DFT code, with steps from PET-MAD (96 atoms): 54 s on 8 vCPUs (AMD EPYC).", "LDA relaxations and responses to fields and strains, for 1 phase, in our DFT code (96 atoms): 7 s on one H200.", "HSE06 relaxations and responses to fields and strains, for 1 phase, in our DFT code (96 atoms): 148 s on one H200."]}